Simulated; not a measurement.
{"formula": "V", "space_group": "Im-3m", "property": "the elastic constants, and the bulk, shear and Young's moduli", "method": {"name": "small strains, starting from the crystal as relaxed in optB88-vdW", "program": "VASP 6.6.1", "run_in": "optB88-vdW", "as_run": ["VASP strained the relaxed crystal, in optB88-vdW."], "in_general": "The cell is strained slightly along each independent direction, its atoms are relaxed, and the elastic constants are read from the stresses, in the ground state's own method and magnetic order. The moduli are Hill's means for a dense polycrystal at 0 K. They say how a perfect crystal gives at first, and nothing of when it yields or breaks. Our DFT code, VASP or ABINIT gives the forces and stresses, and our own scripts fit the constants to them. Outside our DFT code they also relax the atoms, and they correct VASP's stress for its cutoff."}, "notes": ["VASP strained the relaxed crystal, in optB88-vdW."], "caution": "Some of these results are doubtful; see the notes after them.", "values": {"bulk_modulus_in_GPa": 186, "shear_modulus_in_GPa": 22, "Young's_modulus_in_GPa": 63}, "structure": {"cell": {"a": 2.984}, "sites": [["V", "2a", 0, 0, 0]], "relaxed_in": "optB88-vdW", "starting_structure": "a measured one from the Crystallography Open Database"}, "notes_on_the_results": {"notes": ["Elastic constants in GPa (atoms relaxed under strains of about 2%): C₁₁ = 270, C₁₂ = 144, C₄₄ = 8.5.", "A polycrystal, by Hill's mean: bulk modulus 186 GPa, shear modulus 21.7 GPa, Young's modulus 62.5 GPa, Poisson's ratio 0.44. The crystal is so anisotropic that the mean is only a rough guide, since Reuss's and Voigt's bounds put the shear modulus between 12.9 and 30.4 GPa."]}, "run_times": {"this_calculation": ["The learned potential PET-OMat, finite-difference Hessian to precondition DFT's relaxation, 2 runs (1 atom): 1 s each on 4 vCPUs (AMD EPYC).", "VASP, optB88-vdW relaxation in a fixed cell for the elastic constants, 2 runs (1 atom, 31×31×31 k-mesh, 1 step): 5.3 to 5.4 min each on 4 vCPUs (AMD EPYC).", "Together these used 43 vCPU-minutes."]}}